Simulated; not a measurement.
{"formula": "SrSn2Se4", "space_group": "Fdd2", "property": "formation and cohesive energy", "units": {"formation energy": "eV per atom", "cohesive energy": "eV per atom"}, "notes": ["These energies are for 0 K, without zero-point motion, and without spin–orbit coupling unless their method names it.", "The starting structure is a measured one from the Crystallography Open Database, with 56 atoms in the primitive cell.", "A method without structure_from relaxed the crystal itself. Its time sums all of its runs on this crystal, with any search of magnetic orders. A method with structure_from starts from that ground state, whose runs its time leaves out, and so does one with relaxed_again_from, which then relaxes the crystal by its own method. Runs on elements and free atoms, which many crystals share, are mostly left out too. Machines differ, so like runs' times can differ severalfold. K-points are counted before symmetry."], "caution": "Some of these results are doubtful; see the notes after them.", "calculated": {"the local density approximation": [{"method": "LDA", "program": "our DFT code", "notes": ["Its PAW files were made for PBE, and in tests two programs' LDA formation energies typically differed by 0.01 eV per atom, and by 0.02 in oxides."], "caution": "Some of these results are doubtful; see the notes after them.", "values": {"formation energy": -0.818}, "vCPU_hours": 3.8, "longest_run": "Our DFT code, LDA single point with band energies (56 atoms, 2×2×2 k-mesh, bands at 30 k-points): 4.4 min on 16 vCPUs (Intel Xeon)"}], "GGAs": [{"method": "AM05", "program": "VASP 6.6.1", "caution": "Some of these results are doubtful; see the notes after them.", "values": {"formation energy": -0.825}}, {"method": "BLYP", "program": "our DFT code", "caution": "Some of these results are doubtful; see the notes after them.", "values": {"formation energy": -0.845}, "vCPU_hours": 4.9, "longest_run": "Our DFT code, BLYP single point with band energies (56 atoms, 4 k-points, bands at 17 k-points): 4.9 min on 16 vCPUs (Intel Xeon)"}, {"method": "PBE", "program": "VASP 6.6.1", "values": {"formation energy": -0.832}}, {"method": "PBE", "program": "our DFT code", "values": {"formation energy": -0.834}, "vCPU_hours": 3.8, "longest_run": "Our DFT code, PBE single point with band energies (56 atoms, 2×2×2 k-mesh, bands at 7 k-points): 4.7 min on 16 vCPUs (Intel Xeon)"}, {"method": "PBEsol", "program": "our DFT code", "caution": "Some of these results are doubtful; see the notes after them.", "values": {"formation energy": -0.821}, "vCPU_hours": 6.1, "longest_run": "Our DFT code, PBEsol single point with band energies (56 atoms, 2×2×2 k-mesh, bands at 30 k-points): 5.7 min on 16 vCPUs (Intel Xeon)"}, {"method": "PBEsol", "program": "VASP 6.6.1", "caution": "Some of these results are doubtful; see the notes after them.", "values": {"formation energy": -0.818}}, {"method": "revPBE", "program": "our DFT code", "caution": "Some of these results are doubtful; see the notes after them.", "values": {"formation energy": -0.81}, "vCPU_hours": 4.4, "longest_run": "Our DFT code, revPBE single point with band energies (56 atoms, 9 k-points, bands at 30 k-points): 5.2 min on 16 vCPUs (Intel Xeon)", "notes_on_the_results": {"notes": ["Its formation energy is from fcc Sr (space group Fm-3m, ferromagnetic in revPBE, unlike the real metal), grey Sn (space group Fd-3m) and trigonal Se (space group P3_121)."]}}, {"method": "RPBE", "program": "our DFT code", "caution": "Some of these results are doubtful; see the notes after them.", "values": {"formation energy": -0.804}, "vCPU_hours": 3.2, "longest_run": "Our DFT code, RPBE relaxation (56 atoms, 2×2×2 k-mesh, 11 steps): 2.8 min on 16 vCPUs (AMD EPYC)", "notes_on_the_results": {"notes": ["Its formation energy is from fcc Sr (space group Fm-3m, ferromagnetic in RPBE, unlike the real metal), grey Sn (space group Fd-3m) and trigonal Se (space group P3_121)."]}}], "GGAs with dispersion forces": [{"method": "BEEF-vdW", "program": "VASP 6.6.1", "caution": "Some of these results are doubtful; see the notes after them.", "values": {"formation energy": -0.872}}, {"method": "optB86b-vdW", "program": "VASP 6.6.1", "caution": "Some of these results are doubtful; see the notes after them.", "values": {"formation energy": -0.852}}, {"method": "optB88-vdW", "program": "VASP 6.6.1", "values": {"formation energy": -0.872}}, {"method": "PBE+D3", "program": "our DFT code", "caution": "Some of these results are doubtful; see the notes after them.", "values": {"formation energy": -0.839}, "vCPU_hours": 5.5, "longest_run": "Our DFT code, PBE+D3 relaxation (56 atoms, 2×2×2 k-mesh, 10 steps): 8.4 min on 16 vCPUs (Intel Xeon)"}, {"method": "rev-vdW-DF2", "program": "VASP 6.6.1", "caution": "Some of these results are doubtful; see the notes after them.", "values": {"formation energy": -0.85}}, {"method": "revPBE+D3", "program": "our DFT code", "caution": "Some of these results are doubtful; see the notes after them.", "values": {"formation energy": -0.831}, "vCPU_hours": 4.0, "longest_run": "Our DFT code, revPBE+D3 single point with band energies (56 atoms, 2×2×2 k-mesh, bands at 30 k-points): 3.4 min on 16 vCPUs (AMD EPYC)"}, {"method": "rVV10", "program": "VASP 6.6.1", "values": {"formation energy": -0.83}}, {"method": "vdW-DF-cx", "program": "VASP 6.6.1", "caution": "Some of these results are doubtful; see the notes after them.", "values": {"formation energy": -0.835}}, {"method": "vdW-DF2", "program": "VASP 6.6.1", "values": {"formation energy": -0.868}}, {"method": "vdW-DF3-opt2", "program": "VASP 6.6.1", "caution": "Some of these results are doubtful; see the notes after them.", "values": {"formation energy": -0.842}}], "meta-GGAs": [{"method": "LAK", "program": "VASP 6.6.1", "caution": "Some of these results are doubtful; see the notes after them.", "values": {"formation energy": -0.905}}, {"method": "MS2", "program": "VASP 6.6.1", "caution": "Some of these results are doubtful; see the notes after them.", "values": {"formation energy": -0.88}}, {"method": "r²SCAN", "program": "our DFT code", "caution": "Some of these results are doubtful; see the notes after them.", "values": {"formation energy": -0.96, "cohesive energy": 3.59}, "vCPU_hours": 4.6, "longest_run": "Our DFT code, r²SCAN single point with band energies (56 atoms, 2×2×2 k-mesh, bands at 39 k-points): 3.0 min on 16 vCPUs (AMD EPYC)", "notes_on_the_results": {"notes": ["Its formation energy is from fcc Sr (space group Fm-3m, ferromagnetic in r²SCAN, unlike the real metal; the moments lower it by about 8 meV per atom), grey Sn (space group Fd-3m) and trigonal Se (space group P3_121)."]}}, {"method": "r²SCAN", "program": "VASP 6.6.1", "caution": "Some of these results are doubtful; see the notes after them.", "values": {"formation energy": -0.961, "cohesive energy": 3.58}, "notes_on_the_results": {"notes": ["Its formation energy is from fcc Sr (space group Fm-3m, ferromagnetic in r²SCAN, unlike the real metal; the moments lower it by about 8 meV per atom), grey Sn (space group Fd-3m) and trigonal Se (space group P3_121)."]}}, {"method": "r²SCAN+D3", "program": "our DFT code", "caution": "Some of these results are doubtful; see the notes after them.", "values": {"formation energy": -0.969}, "vCPU_hours": 5.1, "longest_run": "Our DFT code, r²SCAN+D3 single point with band energies (56 atoms, 2×2×2 k-mesh, bands at 39 k-points): 7.0 min on 16 vCPUs (Intel Xeon)", "notes_on_the_results": {"notes": ["Its formation energy is from fcc Sr (space group Fm-3m, ferromagnetic in r²SCAN+D3, unlike the real metal; the moments lower it by about 8 meV per atom), grey Sn (space group Fd-3m) and trigonal Se (space group P3_121)."]}}, {"method": "r²SCAN+D4", "program": "our DFT code", "caution": "Some of these results are doubtful; see the notes after them.", "values": {"formation energy": -0.962}, "vCPU_hours": 5.5, "longest_run": "Our DFT code, r²SCAN+D4 relaxation (56 atoms, 2×2×2 k-mesh, 11 steps): 4.2 min on 16 vCPUs (Intel Xeon)", "notes_on_the_results": {"notes": ["Its formation energy is from fcc Sr (space group Fm-3m, ferromagnetic in r²SCAN+D4, unlike the real metal; the moments lower it by about 8 meV per atom), grey Sn (space group Fd-3m) and trigonal Se (space group P3_121)."]}}, {"method": "r²SCAN+rVV10", "program": "our DFT code", "caution": "Some of these results are doubtful; see the notes after them.", "values": {"formation energy": -0.962, "cohesive energy": 3.77}, "vCPU_hours": 6.9, "longest_run": "Our DFT code, r²SCAN+rVV10 single point with band energies (56 atoms, 2×2×2 k-mesh, bands at 45 k-points): 9.1 min on 16 vCPUs (Intel Xeon)", "notes_on_the_results": {"notes": ["Its formation energy is from fcc Sr (space group Fm-3m, ferromagnetic in r²SCAN+rVV10, unlike the real metal; the moments lower it by about 8 meV per atom), grey Sn (space group Fd-3m) and trigonal Se (space group P3_121)."]}}, {"method": "SCAN", "program": "VASP 6.6.1", "caution": "Some of these results are doubtful; see the notes after them.", "values": {"formation energy": -0.897}, "notes_on_the_results": {"notes": ["Its formation energy is from fcc Sr (space group Fm-3m, ferromagnetic in SCAN, unlike the real metal), grey Sn (space group Fd-3m) and trigonal Se (space group P3_121)."]}}, {"method": "r²SCAN+rVV10, corrected for spin–orbit coupling", "program": "our DFT code", "structure_from": "r²SCAN+rVV10", "spin_orbit_shift_from": {"formation energy": "r²SCAN+rVV10+SOC in our DFT code"}, "caution": "Some of these results are doubtful; see the notes after them.", "values": {"formation energy": -0.958}, "vCPU_hours": 1.7, "longest_run": "Our DFT code, r²SCAN+rVV10+SOC single point with band energies (56 atoms, 4 k-points, bands at 10 k-points): 6.4 min on 16 vCPUs (AMD EPYC)", "notes_on_the_results": {"notes": ["Its formation energy is from fcc Sr (space group Fm-3m, ferromagnetic in r²SCAN+rVV10, unlike the real metal; the moments lower it by about 8 meV per atom), grey Sn (space group Fd-3m) and trigonal Se (space group P3_121)."]}}, {"method": "r²SCAN, corrected for spin–orbit coupling", "program": "our DFT code", "structure_from": "r²SCAN", "spin_orbit_shift_from": {"formation energy": "r²SCAN+SOC in our DFT code"}, "caution": "Some of these results are doubtful; see the notes after them.", "values": {"formation energy": -0.955}, "vCPU_hours": 2.3, "longest_run": "Our DFT code, r²SCAN+SOC single point with band energies (56 atoms, 4 k-points, bands at 10 k-points): 8.6 min on 16 vCPUs (Intel Xeon)", "notes_on_the_results": {"notes": ["Its formation energy is from fcc Sr (space group Fm-3m, ferromagnetic in r²SCAN, unlike the real metal; the moments lower it by about 8 meV per atom), grey Sn (space group Fd-3m) and trigonal Se (space group P3_121)."]}}], "hybrid functionals": [{"method": "B3LYP", "program": "our DFT code", "caution": "Some of these results are doubtful; see the notes after them.", "values": {"formation energy": -0.942}, "vCPU_hours": 9.4, "longest_run": "Our DFT code, B3LYP single point with band energies (56 atoms, 4 k-points, bands at 2 k-points): 5.2 min on 32 vCPUs (AMD EPYC)"}, {"method": "HSE06", "program": "our DFT code", "caution": "Some of these results are doubtful; see the notes after them.", "values": {"formation energy": -0.919}, "vCPU_hours": 12, "longest_run": "Our DFT code, HSE06 single point with band energies (56 atoms, 4 k-points, bands at 3 k-points): 5.0 min on 32 vCPUs (AMD EPYC)", "notes_on_the_results": {"notes": ["Its formation energy is from fcc Sr (space group Fm-3m, ferromagnetic in the lowest state that our search found in HSE06, unlike the real metal; the moments lower it by about 5 meV per atom), grey Sn (space group Fd-3m) and trigonal Se (space group P3_121)."]}}, {"method": "HSE06", "program": "VASP 6.6.1", "caution": "Some of these results are doubtful; see the notes after them.", "values": {"formation energy": -0.923}}, {"method": "HSE06+D3", "program": "our DFT code", "caution": "Some of these results are doubtful; see the notes after them.", "values": {"formation energy": -0.958}, "vCPU_hours": 12, "longest_run": "Our DFT code, r²SCAN+rVV10 relaxation (56 atoms, 3×3×3 k-mesh, 9 steps): 6.5 min on 16 vCPUs (Intel Xeon)", "notes_on_the_results": {"notes": ["Its formation energy is from fcc Sr (space group Fm-3m, ferromagnetic in the lowest state that our search found in HSE06+D3, unlike the real metal; the moments lower it by about 5 meV per atom), grey Sn (space group Fd-3m) and trigonal Se (space group P3_121)."]}}, {"method": "HSEsol", "program": "our DFT code", "caution": "Some of these results are doubtful; see the notes after them.", "values": {"formation energy": -0.924}, "vCPU_hours": 58, "longest_run": "Our DFT code, HSEsol relaxation (56 atoms, 2 k-points, 9 steps): 76 min on 32 vCPUs (Intel Xeon)", "notes_on_the_results": {"notes": ["Its formation energy is from fcc Sr (space group Fm-3m, ferromagnetic in the lowest state that our search found in HSEsol, unlike the real metal), grey Sn (space group Fd-3m) and trigonal Se (space group P3_121)."]}}, {"method": "PBE0", "program": "our DFT code", "caution": "Some of these results are doubtful; see the notes after them.", "values": {"formation energy": -0.93}, "vCPU_hours": 15, "longest_run": "Our DFT code, PBE0 single point with band energies (56 atoms, 4 k-points, bands at 3 k-points): 13 min on 32 vCPUs (Intel Xeon)"}, {"method": "r²SCAN0", "program": "our DFT code", "caution": "Some of these results are doubtful; see the notes after them.", "values": {"formation energy": -0.999}, "vCPU_hours": 9.3, "longest_run": "Our DFT code, r²SCAN0 single point with band energies (56 atoms, 4 k-points, bands at 3 k-points): 5.8 min on 32 vCPUs (AMD EPYC)", "notes_on_the_results": {"notes": ["Its formation energy is from fcc Sr (space group Fm-3m, ferromagnetic in the lowest state that our search found in r²SCAN0, unlike the real metal), grey Sn (space group Fd-3m) and trigonal Se (space group P3_121)."]}}, {"method": "r²SCANh", "program": "our DFT code", "caution": "Some of these results are doubtful; see the notes after them.", "values": {"formation energy": -0.977}, "vCPU_hours": 9.9, "longest_run": "Our DFT code, r²SCANh single point with band energies (56 atoms, 4 k-points, bands at 3 k-points): 7.2 min on 32 vCPUs (AMD EPYC)", "notes_on_the_results": {"notes": ["Its formation energy is from fcc Sr (space group Fm-3m, ferromagnetic in the lowest state that our search found in r²SCANh, unlike the real metal; the moments lower it by about 15 meV per atom), grey Sn (space group Fd-3m) and trigonal Se (space group P3_121)."]}}, {"method": "HSE06, corrected for spin–orbit coupling", "program": "our DFT code", "structure_from": "HSE06", "spin_orbit_shift_from": {"formation energy": "r²SCAN+SOC in our DFT code"}, "caution": "Some of these results are doubtful; see the notes after them.", "values": {"formation energy": -0.914}, "vCPU_hours": 28, "longest_run": "Our DFT code, HSE06+SOC single point with band energies (56 atoms, 4 k-points, bands at 3 k-points): 49 min on 32 vCPUs (AMD EPYC)", "notes_on_the_results": {"notes": ["Its formation energy is from fcc Sr (space group Fm-3m, ferromagnetic in the lowest state that our search found in HSE06, unlike the real metal; the moments lower it by about 5 meV per atom), grey Sn (space group Fd-3m) and trigonal Se (space group P3_121)."]}}]}, "without_a_value": [{"methods": ["r²SCAN in ABINIT"], "why": "It gave no result. Our own script stopped ABINIT's run of band energies, because its log had been silent for 30 minutes. But ABINIT logs only the first k-point of such a run, so it was probably still working. That is listed as an error, though the stop was ours."}, {"methods": ["revTPSS in VASP"], "why": "Our set-up doesn't run it."}, {"methods": ["r²SCAN-L in VASP"], "why": "Our set-up doesn't run it."}, {"methods": ["OFR2 in VASP"], "why": "It gave no result. The electrons did not reach self-consistency."}], "notes_on_the_results": {"notes_on_several_methods": [{"methods": ["LDA", "AM05", "BLYP", "PBEsol", "revPBE", "RPBE", "BEEF-vdW", "optB86b-vdW", "PBE+D3", "rev-vdW-DF2", "revPBE+D3", "vdW-DF-cx", "vdW-DF3-opt2", "LAK", "MS2", "r²SCAN", "r²SCAN+D3", "r²SCAN+D4", "r²SCAN+rVV10", "SCAN", "r²SCAN+rVV10, corrected for spin–orbit coupling", "r²SCAN, corrected for spin–orbit coupling", "B3LYP", "HSE06", "HSE06+D3", "HSEsol", "PBE0", "r²SCAN0", "r²SCANh", "HSE06, corrected for spin–orbit coupling"], "note": "Its relaxation moved far from the starting structure, so its bonding may differ from the real crystal's."}]}}